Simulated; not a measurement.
{"formula": "Sc2BiP", "space_group": "R-3m", "property": "optical response and colour of a metal", "method": {"name": "r²SCAN", "program": "dft", "known_error": "In our tests on 21 metals, its reflectance near 633 nm missed the measured one by 4 percentage points in the median, but by 19 to 28 in copper, TiN and AuAl₂, and in an earlier test by 38 in VN."}, "notes": ["The spectrum is that of independent particles, without local fields or spin–orbit coupling. The free electrons' damping isn't calculated, but taken as 0.1 eV. The transitions between bands are smeared by 0.1 eV, and their lifetimes, which would smooth peaks and dips, are left out.", "A reflectance is a flat surface's at normal incidence, and the colour is that of its mirror reflection in daylight. They and ε are means over polarisations. The film is free-standing and has that mean ε, and the sunlight is AM1.5G. The sphere is far smaller than the wavelength, and a value for a range is a mean over photon energy.", "The lowest plasmon is taken as the first energy at which ε₁ rises through zero with an ε₂ under 2, or under 5 if that zero is sharp. The strongest peak of energy loss can lie far higher. Over 8 eV ε₁ often grazes zero, so the plasmon can be many eV wide, and another zero could have counted. Its energy hasn't been tested against measurement."], "values": {"unscreened_plasma_energy_of_free_electrons_eV": 3.11, "least_unscreened_plasma_energy_over_polarisations_eV": 2.33, "polarisation_of_plasmon_and_onset": "across c", "lowest_plasmon_eV": 16.32, "interband_onset_eV": null, "reflectance_percent": {"450 nm": 49, "550 nm": 43, "633 nm": 40, "650 nm": 40}, "permittivity_at_633_nm": {"ε1": 11, "ε2": 13}, "interband_ε2": {"0.5 eV": 16, "0.75 eV": 12, "1 eV": 13, "1.25 eV": 12, "1.5 eV": 11, "2 eV": 13, "3 eV": 16, "5 eV": 8.3}, "colour_CIELAB": {"L*": 71, "a*": 0, "b*": -6, "C*": 6}, "sunlight_absorbed_by_an_opaque_piece_percent": 56, "daylight_through_a_10_nm_film_percent": 30, "width_of_hyperbolic_range_eV": 0.0, "absorption_of_a_small_sphere_in_water_um2_per_um3": {"400 to 700 nm": 11, "700 to 1350 nm": 6.8}, "mean_interband_ε2_from_800_to_2500_nm": 12}, "structure": {"cell": {"a": 3.93, "c": 20.255}, "sites": [["Sc", "6c", 0, 0, 0.2375], ["Bi", "3a", 0, 0, 0], ["P", "3b", 0, 0, 0.5]], "relaxed_in": "r²SCAN", "starting_structure": "a calculated one from the Alexandria database"}, "ground_state": {"method": "r²SCAN", "program": "dft", "energy_above_hull_meV_per_atom": 46, "magnetic_order": "none"}, "notes_on_the_results": {"notes": ["The free electrons' plasma energy is 3.11 eV (3.4 across c and 2.3 along c). The plasmon is given for light polarised across c, where the crystal conducts best. That polarisation's ε₁ first rises through zero at 1.17 eV, but with an ε₂ of 10 that is too damped to count as a plasmon. The lowest zero that is sharp, or has little loss, is the plasmon at 16.32 eV.", "Up to 8 eV, the mean ε₂ of the transitions between bands has a local peak of 20 at 2.8 eV. For light polarised across c, the ε₂ of the transitions between bands is already over 1 at 0.3 eV, the lowest energy that is looked at, so no onset is given. A clear window, in which it stays under 1 just above the plasmon, is looked for only where the plasmon lies under 5 eV.", "At 633 nm, by axis, ε is 11 + 8.7i across c and 9.6 + 21i along c. Depending on the polarisation, it reflects 36% across c and 49% along c, a contrast of 13 points.", "Between 0.5 and 5 eV, a small sphere of it in water absorbs with its most prominent peak at 1.23 eV, where its cross-section for each volume is 8.3 μm² per μm³ and ε is 1.4 + 9.2i for the polarisation that absorbs most. By 5 eV that cross-section has risen further, to 57. The sphere's plasmon needs ε₁ near −3.5 and a small ε₂.", "From 0.46 eV to 1.16 eV, ε₁ is negative for one polarisation and positive for another, and that is the widest of several such stretches. But to count as hyperbolic it has to be larger in size than ε₂ in both, and no such range is 0.05 eV wide. Within that stretch it comes nearest at 0.52 eV, where ε is −27 + 29i across c and 6.3 + 6.7i along c."]}, "run_times": {"this_property": ["r²SCAN single point with independent-particle optics (4 atoms, 864 k-points, 59 bands, k·p interpolation between the k-points): 45 s on 4 vCPUs (Intel Xeon)."]}}